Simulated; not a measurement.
{"material": "amorphous Al₀.₆Hf₀.₄O₁.₂₄N₀.₃₁ on SiGe₃", "family": "amorphous insulators on silicon, germanium and other cubic channels", "design": {"channel": "SiGe3", "host": "Al", "guest": "Hf", "share": 0.4, "nitrogen": 0.2}, "what": "one periodic stack of amorphous Al₀.₆Hf₀.₄O₁.₂₄N₀.₃₁ and SiGe₃(001), with two interfaces", "formula": "Al33Hf22Ge64N21O78Si24", "method": "A stack is periodic, with two abrupt interfaces on SiGe₃(001), and has no native oxide, interlayer, hydrogen or fixed charge. The insulator has just enough extra anions to take the electrons of the faces' cut bonds. The channel is an unstrained, ordered cell of eight atoms, and not a random alloy. The insulator was melted and quenched between the faces by the learned potential PET-MAD, with every mass set to 25 u, under restraints that keep the channel whole, its back bonds free of anions, the anions apart and the film unpolarised. Then r²SCAN relaxed it for up to about eight steps at one k-point, with the channel's inner planes held, and lined up the two sides by the potentials at their atoms. The insulator's edges are medians over 6 cells of the glass alone, which PET-MAD quenched and r²SCAN relaxed. They are from PBE0 with 1/ε∞ of exact exchange, in one snapshot of PET-MAD's zero-point and 300 K vibrations. The channel's edges are HSE06's at r²SCAN's lattice, with the valence edge raised as spin–orbit coupling raises r²SCAN's. The code is our DFT code, but for the channel's lattice and spin–orbit shift and the glass's ε∞, which are VASP's.", "check_against_measurements": {"summary": "This method failed its check, against internal photoemission from one group on 12 channels and photoemission from seven groups on silicon. Between channels, a change in the insulator's conduction edge over the channel's valence edge was 0.68 eV off (root mean square), where 0.5 was allowed and predicting no change gives 0.70. A change of insulator was 0.69 eV off for electrons, against 0.64, and 0.87 for holes, against 0.92. Without silica, both were about twice as far off as predicting no change. Against internal photoemission, the conduction edges of insulators other than silica lay 0.5 eV too low on silicon, on average, and 0.5 eV too high on germanium. Barriers for holes were 0.7 eV too high on average, and Al₂O₃'s and HfO₂'s on silicon 0.9 to 2.3 eV too high. Nine of the alloy channels weren't compared, SiGe among them. The channel's gap, which the barrier for electrons subtracts, is unchecked, as are the density, the permittivity and the bonds.", "properties": {}}, "caveats": ["The potential feels no long-range field, and it sets where the ions near the interface end up, and so the interface's dipole. Melting eight pairs again in r²SCAN moved their mean barriers by up to 0.7 eV, and the standard errors leave that out.", "A stack has a gap if r²SCAN gives it over 0.3 eV at its one k-point. The others are averaged in, and the mean is unsound if they are the majority.", "By our own rule, a cell is partly crystallised if its cations' strongest Bragg peak is over half a perfect crystal's. Glassy ones have 0.15 to 0.4 of it, and some lie between.", "The hybrid's gaps of these glasses can miss those of real films by about 2 eV either way. Silica's is 9.9 eV against a measured 8.9 (Afanas'ev and Stesmans, 2000)."], "this_stack": {"electron_barrier_ev": 2.292, "hole_barrier_ev": 2.399, "r2scan_gap_at_one_k_point_ev": 0.329}, "mean_of_all_stacks": {"electron_barrier_ev": 2.036, "hole_barrier_ev": 2.65, "percent_with_a_gap": 90.0}, "partly_crystallised": false, "strongest_bragg_peak_of_the_cations": 0.198, "mean_atom_of_the_channel_faces": {"bonds_to_insulator_anions": 1.938, "bonds_to_insulator_cations": 0.25, "bonds_along_the_face": 0.0, "share_with_under_four_bonds": 0.0}, "largest_force_left_ev_angstrom": 0.092, "quench_ps": 13.8, "structure_from_learned_potential": {"lattice_angstrom": [[11.229, 0.0, 0.0], [0.0, 11.229, 0.0], [0.0, 0.0, 31.39]], "sites_fractional": [["Ge", 0.9731, 0.9876, 0.4589], ["Ge", 0.2822, 0.2818, 0.4381], ["Ge", 0.9644, 0.486, 0.4499], ["Ge", 0.273, 0.7888, 0.458], ["Ge", 0.4946, 0.0011, 0.4395], ["Ge", 0.755, 0.2642, 0.4503], ["Ge", 0.4977, 0.4732, 0.4402], ["Ge", 0.7788, 0.7785, 0.4429], ["Ge", 0.3755, 0.1303, 0.3952], ["Ge", 0.3735, 0.6344, 0.4084], ["Ge", 0.8806, 0.1272, 0.4051], ["Ge", 0.8809, 0.6304, 0.3993], ["Si", 0.1268, 0.3926, 0.4036], ["Si", 0.1266, 0.891, 0.4093], ["Si", 0.6384, 0.368, 0.3971], ["Si", 0.6311, 0.8797, 0.3994], ["Si", 0.2452, 0.9992, 0.3587], ["Si", 0.2506, 0.5115, 0.36], ["Si", 0.7546, 0.0063, 0.3585], ["Si", 0.7533, 0.504, 0.3569], ["Ge", 0.0064, 0.2549, 0.3602], ["Ge", 0.0129, 0.7602, 0.3599], ["Ge", 0.5063, 0.2535, 0.3546], ["Ge", 0.502, 0.7507, 0.3593], ["Ge", 0.1264, 0.1236, 0.313], ["Ge", 0.3736, 0.3764, 0.313], ["Ge", 0.1264, 0.6236, 0.313], ["Ge", 0.3736, 0.8764, 0.313], ["Ge", 0.6264, 0.1236, 0.313], ["Ge", 0.8736, 0.3764, 0.313], ["Ge", 0.6264, 0.6236, 0.313], ["Ge", 0.8736, 0.8764, 0.313], ["Ge", 0.0014, 0.9986, 0.2673], ["Ge", 0.2486, 0.2514, 0.2673], ["Ge", 0.0014, 0.4986, 0.2673], ["Ge", 0.2486, 0.7514, 0.2673], ["Ge", 0.5014, 0.9986, 0.2673], ["Ge", 0.7486, 0.2514, 0.2673], ["Ge", 0.5014, 0.4986, 0.2673], ["Ge", 0.7486, 0.7514, 0.2673], ["Ge", 0.3736, 0.1236, 0.2226], ["Ge", 0.3736, 0.6236, 0.2226], ["Ge", 0.8736, 0.1236, 0.2226], ["Ge", 0.8736, 0.6236, 0.2226], ["Si", 0.1264, 0.3764, 0.2226], ["Si", 0.1264, 0.8764, 0.2226], ["Si", 0.6264, 0.3764, 0.2226], ["Si", 0.6264, 0.8764, 0.2226], ["Si", 0.2486, 0.9986, 0.1789], ["Si", 0.2486, 0.4986, 0.1789], ["Si", 0.7486, 0.9986, 0.1789], ["Si", 0.7486, 0.4986, 0.1789], ["Ge", 0.0014, 0.2514, 0.1789], ["Ge", 0.0014, 0.7514, 0.1789], ["Ge", 0.5014, 0.2514, 0.1789], ["Ge", 0.5014, 0.7514, 0.1789], ["Ge", 0.1264, 0.1236, 0.1341], ["Ge", 0.3736, 0.3764, 0.1341], ["Ge", 0.1264, 0.6236, 0.1341], ["Ge", 0.3736, 0.8764, 0.1341], ["Ge", 0.6264, 0.1236, 0.1341], ["Ge", 0.8736, 0.3764, 0.1341], ["Ge", 0.6264, 0.6236, 0.1341], ["Ge", 0.8736, 0.8764, 0.1341], ["Ge", 0.9951, 0.0001, 0.0885], ["Ge", 0.2491, 0.2548, 0.0866], ["Ge", 0.9968, 0.5002, 0.0838], ["Ge", 0.2481, 0.7539, 0.0906], ["Ge", 0.5057, 0.9908, 0.0868], ["Ge", 0.7533, 0.2507, 0.088], ["Ge", 0.5062, 0.4913, 0.0901], ["Ge", 0.755, 0.7477, 0.0841], ["Ge", 0.3733, 0.1166, 0.0455], ["Ge", 0.3761, 0.621, 0.0519], ["Ge", 0.8676, 0.12, 0.0414], ["Ge", 0.8678, 0.6178, 0.0324], ["Si", 0.1297, 0.3823, 0.0388], ["Si", 0.1221, 0.8757, 0.0472], ["Si", 0.6333, 0.376, 0.044], ["Si", 0.6336, 0.8725, 0.0382], ["Si", 0.2266, 0.012, 0.0048], ["Si", 0.2513, 0.5268, 0.0019], ["Si", 0.7344, 0.015, 0.9926], ["Si", 0.7069, 0.5083, 0.9906], ["Ge", 0.0198, 0.2255, 0.9988], ["Ge", 0.032, 0.7403, 0.9952], ["Ge", 0.5286, 0.2207, 0.0061], ["Ge", 0.513, 0.7155, 0.0026], ["O", 0.9542, 0.5552, 0.5041], ["Al", 0.341, 0.9254, 0.5282], ["Hf", 0.9515, 0.3684, 0.672], ["O", 0.8214, 0.9742, 0.9534], ["O", 0.9395, 0.8628, 0.8668], ["N", 0.3356, 0.4964, 0.6535], ["O", 0.5109, 0.6778, 0.8764], ["N", 0.0096, 0.0634, 0.507], ["Al", 0.4031, 0.1746, 0.6722], ["Hf", 0.9864, 0.7774, 0.8045], ["O", 0.219, 0.0515, 0.8247], ["O", 0.3424, 0.7641, 0.8139], ["N", 0.6572, 0.0869, 0.7889], ["O", 0.1151, 0.3533, 0.5331], ["O", 0.4119, 0.7303, 0.9561], ["N", 0.6173, 0.1004, 0.9756], ["O", 0.5586, 0.4828, 0.5963], ["O", 0.6441, 0.4915, 0.8693], ["N", 0.8709, 0.8714, 0.4766], ["O", 0.1744, 0.6446, 0.9835], ["Hf", 0.0428, 0.7886, 0.6099], ["O", 0.3741, 0.8003, 0.6688], ["Hf", 0.1575, 0.0806, 0.6412], ["N", 0.8249, 0.4104, 0.4639], ["O", 0.6411, 0.4905, 0.6756], ["N", 0.5894, 0.5926, 0.973], ["O", 0.5544, 0.106, 0.5742], ["N", 0.298, 0.0837, 0.5359], ["N", 0.1195, 0.6142, 0.581], ["Al", 0.2585, 0.39, 0.6916], ["Al", 0.8363, 0.2945, 0.5904], ["Al", 0.7865, 0.5059, 0.9016], ["Hf", 0.2439, 0.7789, 0.9341], ["O", 0.4326, 0.4035, 0.8846], ["O", 0.3428, 0.1542, 0.8947], ["O", 0.5696, 0.0808, 0.4783], ["Al", 0.6826, 0.0873, 0.8477], ["Al", 0.437, 0.4012, 0.6195], ["Al", 0.8772, 0.2655, 0.8454], ["N", 0.4305, 0.5489, 0.8071], ["O", 0.1364, 0.8615, 0.7816], ["Al", 0.3131, 0.6231, 0.8395], ["O", 0.2653, 0.66, 0.7388], ["O", 0.1965, 0.5435, 0.8145], ["O", 0.6087, 0.217, 0.8755], ["O", 0.6263, 0.7026, 0.6409], ["O", 0.3394, 0.9019, 0.7429], ["O", 0.8775, 0.0703, 0.7311], ["O", 0.845, 0.8711, 0.7843], ["O", 0.1368, 0.117, 0.989], ["N", 0.8363, 0.1154, 0.8657], ["O", 0.8337, 0.6485, 0.9128], ["Al", 0.8348, 0.4854, 0.8059], ["Hf", 0.0202, 0.4738, 0.5591], ["O", 0.281, 0.2989, 0.8233], ["O", 0.3523, 0.5327, 0.5368], ["Al", 0.2806, 0.9184, 0.7957], ["O", 0.5238, 0.3196, 0.8036], ["O", 0.1767, 0.1932, 0.4638], ["O", 0.6221, 0.3038, 0.5314], ["O", 0.5813, 0.5105, 0.49], ["Hf", 0.5182, 0.131, 0.921], ["N", 0.0247, 0.6917, 0.7425], ["Hf", 0.486, 0.8491, 0.8544], ["O", 0.0608, 0.1143, 0.5884], ["O", 0.2964, 0.413, 0.7449], ["N", 0.8869, 0.4279, 0.865], ["Hf", 0.466, 0.6508, 0.6662], ["Al", 0.7998, 0.8182, 0.5334], ["O", 0.5016, 0.2877, 0.6533], ["Al", 0.3316, 0.8483, 0.6161], ["O", 0.6928, 0.9345, 0.5422], ["N", 0.4332, 0.8954, 0.5748], ["O", 0.4352, 0.9695, 0.8108], ["O", 0.7716, 0.3088, 0.6414], ["O", 0.3371, 0.4842, 0.9639], ["N", 0.111, 0.6977, 0.6648], ["O", 0.2629, 0.2416, 0.6763], ["O", 0.2873, 0.6338, 0.8946], ["Hf", 0.7246, 0.5596, 0.6158], ["O", 0.9787, 0.3524, 0.6062], ["Hf", 0.7548, 0.531, 0.5107], ["Al", 0.16, 0.1942, 0.8083], ["Al", 0.0751, 0.2342, 0.9028], ["O", 0.6519, 0.3188, 0.7271], ["O", 0.8586, 0.4281, 0.7203], ["Al", 0.5811, 0.5951, 0.8269], ["O", 0.0982, 0.187, 0.7601], ["O", 0.1041, 0.0762, 0.9002], ["O", 0.3465, 0.0884, 0.6294], ["Al", 0.2674, 0.6547, 0.5508], ["Hf", 0.0623, 0.4771, 0.8536], ["O", 0.0432, 0.6554, 0.8602], ["N", 0.2506, 0.7828, 0.5146], ["Al", 0.6537, 0.2511, 0.7769], ["O", 0.1716, 0.3593, 0.8986], ["Hf", 0.9287, 0.0059, 0.9037], ["N", 0.664, 0.8934, 0.7293], ["O", 0.4684, 0.2677, 0.9556], ["O", 0.4745, 0.114, 0.7152], ["O", 0.9972, 0.4649, 0.7929], ["Hf", 0.4638, 0.4029, 0.5282], ["O", 0.7791, 0.3154, 0.8044], ["O", 0.856, 0.6541, 0.8094], ["O", 0.3148, 0.892, 0.8852], ["O", 0.731, 0.7039, 0.4909], ["O", 0.0202, 0.1994, 0.6743], ["Hf", 0.7256, 0.8346, 0.67], ["Al", 0.4021, 0.6695, 0.7662], ["Al", 0.5823, 0.9465, 0.5832], ["O", 0.889, 0.5524, 0.647], ["O", 0.7879, 0.677, 0.7102], ["Al", 0.3108, 0.3074, 0.8799], ["Al", 0.3983, 0.1329, 0.577], ["Al", 0.5649, 0.3592, 0.8568], ["O", 0.3927, 0.9073, 0.47], ["O", 0.6581, 0.9455, 0.6314], ["Al", 0.2138, 0.6039, 0.6324], ["N", 0.174, 0.9062, 0.6169], ["O", 0.8263, 0.156, 0.5636], ["Al", 0.3818, 0.3961, 0.791], ["Al", 0.7112, 0.48, 0.7277], ["O", 0.9013, 0.8045, 0.6548], ["O", 0.9218, 0.8822, 0.5683], ["N", 0.4006, 0.3609, 0.4672], ["O", 0.7573, 0.4348, 0.9503], ["O", 0.3929, 0.3003, 0.5776], ["Hf", 0.5106, 0.9809, 0.7506], ["Hf", 0.1246, 0.5417, 0.7528], ["O", 0.7725, 0.6679, 0.5658], ["N", 0.6872, 0.5416, 0.7809], ["Al", 0.9437, 0.67, 0.6872], ["O", 0.1157, 0.991, 0.6978], ["O", 0.0422, 0.2515, 0.8455], ["O", 0.3262, 0.6893, 0.6034], ["Al", 0.0222, 0.1088, 0.7216], ["O", 0.9741, 0.2369, 0.9441], ["Al", 0.2465, 0.0346, 0.8798], ["Al", 0.7733, 0.996, 0.759], ["Al", 0.9443, 0.0396, 0.5594], ["Hf", 0.1776, 0.8117, 0.7151], ["Hf", 0.1459, 0.1735, 0.5254], ["Hf", 0.456, 0.5645, 0.9252], ["Hf", 0.729, 0.7275, 0.7675], ["Al", 0.9562, 0.7303, 0.8998], ["O", 0.5873, 0.9858, 0.8798], ["O", 0.5894, 0.7591, 0.8094], ["O", 0.2783, 0.9372, 0.9648], ["N", 0.0545, 0.7991, 0.9405], ["O", 0.8089, 0.4395, 0.5653], ["O", 0.1069, 0.4444, 0.6956], ["Al", 0.6419, 0.3295, 0.6718], ["O", 0.51, 0.6686, 0.7262], ["Hf", 0.667, 0.1364, 0.5263]]}, "structure_after_r2scan": {"lattice_angstrom": [[11.229, 0.0, 0.0], [0.0, 11.229, 0.0], [0.0, 0.0, 31.39]], "sites_fractional": [["Ge", 0.9666, 0.9843, 0.4608], ["Ge", 0.2764, 0.2785, 0.4395], ["Ge", 0.9578, 0.4829, 0.4509], ["Ge", 0.2709, 0.7817, 0.4593], ["Ge", 0.4883, 0.9968, 0.4407], ["Ge", 0.7547, 0.2566, 0.4553], ["Ge", 0.4969, 0.4622, 0.442], ["Ge", 0.7723, 0.7761, 0.4436], ["Ge", 0.3724, 0.1283, 0.3964], ["Ge", 0.3753, 0.6289, 0.4082], ["Ge", 0.876, 0.1262, 0.4042], ["Ge", 0.8765, 0.628, 0.4003], ["Si", 0.1243, 0.3905, 0.4045], ["Si", 0.1242, 0.886, 0.4088], ["Si", 0.6417, 0.3587, 0.3981], ["Si", 0.6266, 0.8781, 0.4005], ["Si", 0.2438, 0.9978, 0.3587], ["Si", 0.248, 0.509, 0.3604], ["Si", 0.752, 0.0033, 0.3588], ["Si", 0.7499, 0.5003, 0.3577], ["Ge", 0.0046, 0.2535, 0.3603], ["Ge", 0.0093, 0.7574, 0.36], ["Ge", 0.5044, 0.2516, 0.3555], ["Ge", 0.5004, 0.7496, 0.3592], ["Ge", 0.1264, 0.1236, 0.313], ["Ge", 0.3736, 0.3764, 0.313], ["Ge", 0.1264, 0.6236, 0.313], ["Ge", 0.3736, 0.8764, 0.313], ["Ge", 0.6264, 0.1236, 0.313], ["Ge", 0.8736, 0.3764, 0.313], ["Ge", 0.6264, 0.6236, 0.313], ["Ge", 0.8736, 0.8764, 0.313], ["Ge", 0.0014, 0.9986, 0.2673], ["Ge", 0.2486, 0.2514, 0.2673], ["Ge", 0.0014, 0.4986, 0.2673], ["Ge", 0.2486, 0.7514, 0.2673], ["Ge", 0.5014, 0.9986, 0.2673], ["Ge", 0.7486, 0.2514, 0.2673], ["Ge", 0.5014, 0.4986, 0.2673], ["Ge", 0.7486, 0.7514, 0.2673], ["Ge", 0.3736, 0.1236, 0.2226], ["Ge", 0.3736, 0.6236, 0.2226], ["Ge", 0.8736, 0.1236, 0.2226], ["Ge", 0.8736, 0.6236, 0.2226], ["Si", 0.1264, 0.3764, 0.2226], ["Si", 0.1264, 0.8764, 0.2226], ["Si", 0.6264, 0.3764, 0.2226], ["Si", 0.6264, 0.8764, 0.2226], ["Si", 0.2486, 0.9986, 0.1789], ["Si", 0.2486, 0.4986, 0.1789], ["Si", 0.7486, 0.9986, 0.1789], ["Si", 0.7486, 0.4986, 0.1789], ["Ge", 0.0014, 0.2514, 0.1789], ["Ge", 0.0014, 0.7514, 0.1789], ["Ge", 0.5014, 0.2514, 0.1789], ["Ge", 0.5014, 0.7514, 0.1789], ["Ge", 0.1264, 0.1236, 0.1341], ["Ge", 0.3736, 0.3764, 0.1341], ["Ge", 0.1264, 0.6236, 0.1341], ["Ge", 0.3736, 0.8764, 0.1341], ["Ge", 0.6264, 0.1236, 0.1341], ["Ge", 0.8736, 0.3764, 0.1341], ["Ge", 0.6264, 0.6236, 0.1341], ["Ge", 0.8736, 0.8764, 0.1341], ["Ge", 0.9953, 0.9997, 0.0889], ["Ge", 0.2493, 0.2527, 0.0872], ["Ge", 0.9958, 0.4999, 0.0845], ["Ge", 0.248, 0.7532, 0.0913], ["Ge", 0.5049, 0.9914, 0.0872], ["Ge", 0.7531, 0.25, 0.0886], ["Ge", 0.5061, 0.491, 0.0908], ["Ge", 0.7538, 0.7468, 0.0848], ["Ge", 0.3723, 0.1157, 0.0449], ["Ge", 0.373, 0.6182, 0.0526], ["Ge", 0.8647, 0.1172, 0.0417], ["Ge", 0.8643, 0.6155, 0.0329], ["Si", 0.127, 0.3791, 0.0401], ["Si", 0.1227, 0.8746, 0.0477], ["Si", 0.6321, 0.3743, 0.0444], ["Si", 0.6304, 0.8698, 0.0388], ["Si", 0.2248, 0.0103, 0.0045], ["Si", 0.2461, 0.5241, 0.0036], ["Si", 0.7303, 0.0115, 0.9938], ["Si", 0.7036, 0.5054, 0.9909], ["Ge", 0.0168, 0.2237, 0.0002], ["Ge", 0.0287, 0.7395, 0.997], ["Ge", 0.5274, 0.2204, 0.006], ["Ge", 0.5089, 0.712, 0.0037], ["O", 0.9492, 0.553, 0.5052], ["Al", 0.335, 0.9181, 0.5296], ["Hf", 0.9427, 0.3602, 0.6731], ["O", 0.8164, 0.9682, 0.9548], ["O", 0.9312, 0.8545, 0.8681], ["N", 0.3251, 0.4873, 0.6545], ["O", 0.5004, 0.6682, 0.8774], ["N", 0.003, 0.0608, 0.5084], ["Al", 0.3958, 0.1662, 0.6732], ["Hf", 0.9812, 0.7686, 0.8056], ["O", 0.2153, 0.0438, 0.8267], ["O", 0.3387, 0.7559, 0.8144], ["N", 0.651, 0.0798, 0.7901], ["O", 0.1104, 0.349, 0.5354], ["O", 0.4054, 0.7255, 0.9577], ["N", 0.6141, 0.0976, 0.977], ["O", 0.5471, 0.4747, 0.5963], ["O", 0.6379, 0.4839, 0.8704], ["N", 0.8622, 0.8705, 0.4776], ["O", 0.1687, 0.6411, 0.9859], ["Hf", 0.0332, 0.7804, 0.611], ["O", 0.3561, 0.7929, 0.6708], ["Hf", 0.15, 0.0739, 0.6423], ["N", 0.8226, 0.4039, 0.4677], ["O", 0.6322, 0.4834, 0.6753], ["N", 0.5841, 0.5886, 0.9746], ["O", 0.545, 0.0974, 0.5765], ["N", 0.291, 0.0757, 0.5374], ["N", 0.1116, 0.6073, 0.5818], ["Al", 0.2499, 0.3802, 0.6929], ["Al", 0.8265, 0.2894, 0.5915], ["Al", 0.7811, 0.4985, 0.9015], ["Hf", 0.239, 0.7724, 0.9349], ["O", 0.4261, 0.3981, 0.8855], ["O", 0.3365, 0.1478, 0.897], ["O", 0.5601, 0.0734, 0.4809], ["Al", 0.6758, 0.0807, 0.8491], ["Al", 0.4272, 0.393, 0.6208], ["Al", 0.8731, 0.2574, 0.8455], ["N", 0.424, 0.5409, 0.8076], ["O", 0.1319, 0.8521, 0.7834], ["Al", 0.3084, 0.6161, 0.8409], ["O", 0.2571, 0.6515, 0.7396], ["O", 0.1902, 0.5385, 0.8154], ["O", 0.6028, 0.2103, 0.877], ["O", 0.6143, 0.6943, 0.6417], ["O", 0.3336, 0.8955, 0.7445], ["O", 0.8747, 0.0635, 0.7344], ["O", 0.8401, 0.8637, 0.7864], ["O", 0.1343, 0.1161, 0.9905], ["N", 0.8308, 0.1082, 0.867], ["O", 0.8273, 0.6412, 0.9134], ["Al", 0.8297, 0.4751, 0.8051], ["Hf", 0.012, 0.4678, 0.56], ["O", 0.2762, 0.2911, 0.8246], ["O", 0.345, 0.5262, 0.5377], ["Al", 0.2755, 0.9102, 0.7972], ["O", 0.5187, 0.3123, 0.8049], ["O", 0.1717, 0.1906, 0.4658], ["O", 0.6128, 0.2936, 0.5335], ["O", 0.5787, 0.5023, 0.4915], ["Hf", 0.513, 0.124, 0.9224], ["N", 0.0178, 0.6846, 0.743], ["Hf", 0.4808, 0.841, 0.8556], ["O", 0.054, 0.1093, 0.5896], ["O", 0.2905, 0.4034, 0.7459], ["N", 0.8823, 0.4196, 0.8654], ["Hf", 0.4516, 0.6447, 0.6658], ["Al", 0.7902, 0.8128, 0.5352], ["O", 0.4929, 0.2812, 0.6547], ["Al", 0.3196, 0.8412, 0.6174], ["O", 0.6837, 0.9281, 0.5447], ["N", 0.4246, 0.8845, 0.5765], ["O", 0.431, 0.961, 0.8123], ["O", 0.7625, 0.3023, 0.6425], ["O", 0.3288, 0.4799, 0.965], ["N", 0.1005, 0.6888, 0.6655], ["O", 0.2546, 0.2322, 0.677], ["O", 0.28, 0.6275, 0.896], ["Hf", 0.7142, 0.5512, 0.6164], ["O", 0.9691, 0.3469, 0.6073], ["Hf", 0.7511, 0.5298, 0.5119], ["Al", 0.1565, 0.1857, 0.8094], ["Al", 0.0685, 0.2273, 0.9036], ["O", 0.6464, 0.314, 0.7281], ["O", 0.8536, 0.4248, 0.7215], ["Al", 0.575, 0.586, 0.8273], ["O", 0.0985, 0.1779, 0.7607], ["O", 0.0965, 0.0687, 0.9016], ["O", 0.3392, 0.0789, 0.6307], ["Al", 0.26, 0.647, 0.5521], ["Hf", 0.058, 0.4698, 0.8542], ["O", 0.0376, 0.6477, 0.8622], ["N", 0.2454, 0.7754, 0.5155], ["Al", 0.6489, 0.2453, 0.7773], ["O", 0.1656, 0.3518, 0.8995], ["Hf", 0.9225, 0.9976, 0.9044], ["N", 0.6595, 0.8842, 0.7313], ["O", 0.4701, 0.2671, 0.955], ["O", 0.468, 0.1058, 0.716], ["O", 0.9933, 0.4551, 0.7936], ["Hf", 0.4588, 0.3976, 0.5304], ["O", 0.7754, 0.3068, 0.8047], ["O", 0.8538, 0.6434, 0.8095], ["O", 0.3079, 0.8831, 0.8854], ["O", 0.7249, 0.7016, 0.4919], ["O", 0.0119, 0.1913, 0.6756], ["Hf", 0.715, 0.8241, 0.6714], ["Al", 0.3935, 0.6603, 0.7666], ["Al", 0.5724, 0.939, 0.5854], ["O", 0.8781, 0.5452, 0.6477], ["O", 0.7744, 0.6595, 0.7119], ["Al", 0.3053, 0.3007, 0.8812], ["Al", 0.3901, 0.1272, 0.5786], ["Al", 0.5584, 0.3515, 0.8581], ["O", 0.385, 0.9026, 0.4707], ["O", 0.6467, 0.9374, 0.6342], ["Al", 0.203, 0.5948, 0.6334], ["N", 0.1629, 0.8988, 0.6176], ["O", 0.8191, 0.1504, 0.5651], ["Al", 0.3769, 0.3876, 0.7917], ["Al", 0.709, 0.4884, 0.7263], ["O", 0.8896, 0.7953, 0.6567], ["O", 0.9129, 0.8783, 0.5695], ["N", 0.3965, 0.3551, 0.4687], ["O", 0.7516, 0.4301, 0.9509], ["O", 0.3828, 0.293, 0.5788], ["Hf", 0.5049, 0.974, 0.7518], ["Hf", 0.1169, 0.5336, 0.7532], ["O", 0.7659, 0.6639, 0.567], ["N", 0.6809, 0.5352, 0.782], ["Al", 0.9351, 0.6606, 0.688], ["O", 0.1091, 0.9833, 0.6988], ["O", 0.0376, 0.2424, 0.8461], ["O", 0.318, 0.6807, 0.6053], ["Al", 0.0183, 0.1014, 0.723], ["O", 0.971, 0.2351, 0.9458], ["Al", 0.2408, 0.0269, 0.8822], ["Al", 0.768, 0.9886, 0.7607], ["Al", 0.9372, 0.0355, 0.5608], ["Hf", 0.172, 0.8035, 0.7157], ["Hf", 0.1414, 0.1689, 0.5268], ["Hf", 0.4501, 0.5571, 0.9266], ["Hf", 0.7244, 0.7214, 0.7699], ["Al", 0.9501, 0.7231, 0.9011], ["O", 0.5811, 0.9788, 0.8815], ["O", 0.5873, 0.7508, 0.812], ["O", 0.273, 0.938, 0.9632], ["N", 0.0485, 0.7928, 0.9418], ["O", 0.7984, 0.4347, 0.5667], ["O", 0.0991, 0.4349, 0.6965], ["Al", 0.6335, 0.3227, 0.6737], ["O", 0.4984, 0.6612, 0.7257], ["Hf", 0.6591, 0.1276, 0.5284]]}, "definitions": "The barrier for holes is the channel's valence edge less the insulator's, and that for electrons is the insulator's conduction edge less the channel's. By our own rule, the glass's valence edge passes over one filled level for every 20 anions, which in oxides usually puts it 0.2 to 0.7 eV under the highest, and with nitrogen can put it further. Its conduction edge passes over up to as many empty levels that are spread over fewer than ten atoms.", "run_times": ["r²SCAN and HSE06 on the channel's crystal in our DFT code (8 atoms): 227 s on 16 vCPUs (AMD EPYC).", "melt, quench and vibrations of the glass with PET-MAD, 6 runs (115 atoms): 997 to 3,422 s each on 4 vCPUs (AMD EPYC, Intel Xeon).", "r²SCAN relaxation of the glass in our DFT code, 6 runs (115 atoms): 173 to 514 s each on 16 vCPUs (AMD EPYC, Intel Xeon).", "levels of the glass in our DFT code, once with HSE06 and twice with dielectric-dependent PBE0, 6 runs (115 atoms): 279 to 672 s each on 16 vCPUs (AMD EPYC, Intel Xeon).", "melt and quench of the insulator on the channel with PET-MAD, 10 runs (242 atoms): 697 to 1,154 s each on 16 vCPUs (AMD EPYC, Intel Xeon).", "r²SCAN relaxation of the stack in our DFT code, 10 runs (242 atoms): 230 to 758 s each on 16 vCPUs (AMD EPYC, Intel Xeon)."]}